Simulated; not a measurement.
{"formula": "C3H3N3S3", "space_group": "P-1", "property": "relaxed structure and formation energy", "method": {"name": "r²SCAN+rVV10", "program": "dft", "known_error": "On molecular and organic crystals with hydrogen in our tests, none with a Hubbard U, it put 14 formation energies 0.1 eV per atom below their measured enthalpies, and made volumes 5% too small, on average. Its competing phases and elements may have used any of our builds. Put on one zero, their energies agreed within 0.13 meV per atom in nine of ten, but about one magnetic run in fifty ended in another state."}, "notes": ["A learned potential took the relaxation's first steps, and DFT finished it. No distortion of lower symmetry was looked for, except any that an order of spins or orbitals brings, so the crystal may be unstable against one.", "The hull is built from a list of measured and predicted phases of these elements, in the same method. Most of those were relaxed by a learned potential and then loosely by DFT, which in a few left the potential's cell as it was.", "The formation energy leaves out zero-point energy, which matters with so much hydrogen, and in our tests those of compounds rich in N–H bonds lay 0.06 to 0.19 eV per atom below their measured enthalpies.", "The cohesive energy is relative to free atoms, and not to free molecules.", "An organic compound can lie far above the hull and still keep, since its bonds change only over high barriers.", "A label such as C1 counts that element's sites, in the structure's order.", "The formation energy is relative to graphite, H₂ molecules, N₂ molecules and orthorhombic S₈.", "In a crystal of molecules, the gap in r²SCAN+rVV10 was typically 35 to 45% narrower than by G₀W₀ in our tests."], "caution": "Some of these results are doubtful; see the notes after them.", "structure": {"cell": {"a": 5.62, "b": 7.059, "c": 8.828, "alpha": 106.13, "beta": 91.36, "gamma": 107.83}, "sites": [["C", "2i", 0.0734, 0.2877, 0.4559], ["C", "2i", 0.0691, 0.2866, 0.1811], ["C", "2i", 0.3086, 0.9025, 0.7269], ["H", "2i", 0.2689, 0.8827, 0.9535], ["H", "2i", 0.261, 0.8832, 0.4903], ["H", "2i", 0.3681, 0.4397, 0.3552], ["N", "2i", 0.1794, 0.8348, 0.8404], ["N", "2i", 0.1744, 0.8337, 0.5797], ["N", "2i", 0.1808, 0.3499, 0.3346], ["S", "2i", 0.2278, 0.3507, 0.6346], ["S", "2i", 0.2234, 0.3493, 0.0377], ["S", "2i", 0.3962, 0.9383, 0.2355]], "relaxed_in": "r²SCAN+rVV10", "before_relaxation": {"source": "a measured one from the Crystallography Open Database", "space_group": "P-1", "cell": {"a": 5.857, "b": 7.048, "c": 8.8, "alpha": 102.99, "beta": 92.87, "gamma": 110.47}, "sites": [["C", "2i", 0.0681, 0.2813, 0.451], ["C", "2i", 0.0698, 0.2787, 0.1803], ["C", "2i", 0.3005, 0.9027, 0.7279], ["H", "2i", 0.2617, 0.8875, 0.9535], ["H", "2i", 0.2633, 0.8815, 0.4951], ["H", "2i", 0.363, 0.424, 0.3499], ["N", "2i", 0.1762, 0.8443, 0.8495], ["N", "2i", 0.1777, 0.8412, 0.5789], ["N", "2i", 0.1925, 0.3401, 0.3294], ["S", "2i", 0.2177, 0.3577, 0.6336], ["S", "2i", 0.2212, 0.35, 0.0324], ["S", "2i", 0.4014, 0.9504, 0.2365]]}}, "values": {"formation_energy_eV_per_atom": -0.05, "energy_above_hull_meV_per_atom": 100, "cohesive_energy_eV_per_atom": 4.53, "band_gap_eV": 2.17, "gap_is_direct": false, "least_direct_gap_eV": 2.28, "density_g_per_cm3": 1.85, "volume_Å3_per_atom": 13.25, "magnetic_order": "none", "dimensions_of_bonding": 0, "is_polar": false, "nearest_neighbours_Å": {"H–N": 1.02, "C–N": 1.35, "C–S": 1.64}, "neighbours": {"C1, C2 and C3": "2 N at 1.35 to 1.37 Å (114 to 115° apart) and 1 S at 1.64 to 1.66 Å", "H1, H2 and H3": "1 N at 1.02 to 1.03 Å, facing 1 S at 2.28 to 2.48 Å (N–H···S 167 to 171°)", "N1, N2 and N3": "1 H at 1.02 to 1.03 Å and 2 C at 1.35 to 1.37 Å (C–N–C 125 to 126°)", "S1, S2 and S3": "1 C at 1.64 to 1.66 Å"}, "lowest_mixture_of_other_formulas": [{"formula": "(NH4)2S5", "space_group": "P2_1/c", "share_of_atoms": 0.469, "formation_energy_eV_per_atom": -0.3, "structure_is_from": "the Materials Project"}, {"formula": "C", "share_of_atoms": 0.25}, {"formula": "N2", "space_group": "P4_2/mnm", "share_of_atoms": 0.188, "formation_energy_eV_per_atom": -0.047, "structure_is_from": "the Materials Project"}, {"formula": "S", "share_of_atoms": 0.094}], "energy_above_that_mixture_meV_per_atom": 100}, "measured": ["Measured at an unlisted temperature: a = 5.857 Å, b = 7.048 Å, c = 8.800 Å, α = 102.99°, β = 92.87° and γ = 110.47° (Guo et al., Crystal Growth & Design, 2006; COD 4504826). The relaxed volume is 3.1% smaller. In the measured cell, the relaxed fractional coordinates put every atom within 0.12 Å of its measured place.", "Measured: volume 13.68 Å³/atom (diffraction)."], "notes_on_the_results": {"notes": ["Through its 2 N and 1 S, each C shares corners with 2 C (C–N–C 125 to 126°).", "The strongest bonds, judged by their lengths, form separate C₃H₃N₃S₃ groups, and the shortest contact between those is H–S at 2.28 Å. Between atoms other than H it is C–C at 3.24 Å.", "Learned potentials relaxed some other structures of this formula and put them higher, and DFT didn't calculate them, so one may still be lower.", "No moments survive from a start with parallel spins.", "The band gap is indirect, from the zone-boundary point k = (0.5, 0, 0) to the zone-boundary point k = (0.5, −0.5, 0.5). The least direct gap lies at the zone-boundary point k = (0.5, 0, 0). Here k is in the reciprocal axes of the conventional cell."]}, "run_times": {"relaxation_and_ground_state": ["The learned potential PET-MAD, first guess at the structure, which DFT may not use (24 atoms): 18 s on 4 vCPUs (AMD EPYC).", "r²SCAN+rVV10 single point (24 atoms, 36 k-points, spin-polarised): 9 s on 16 vCPUs (AMD EPYC).", "r²SCAN+rVV10 relaxation, 3 runs (24 atoms): from 7 s (36 k-points, 2 steps) to 24 s (36 k-points, 10 steps) on 16 vCPUs, summing to 45 s.", "r²SCAN+rVV10 single point with band energies, 3 runs (24 atoms, 36 k-points): from 4 s (bands at 15 k-points) to 9 s (bands at 102 k-points) on 16 vCPUs (AMD EPYC), summing to 21 s.", "Together these used 21 vCPU-minutes."]}}